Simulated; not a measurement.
{"formula": "CsAg3HfS4", "space_group": "P-43m", "property": "electric field gradients and quadrupole couplings", "method": {"name": "r²SCAN+rVV10", "program": "dft", "known_error": "In our tests on 74 crystals, 83 quadrupole couplings of various elements lay typically 10% from the measured ones, and within 25% four times in five, though small ones can be far off."}, "notes": ["The gradients are for atoms at rest. Vzz is the tensor's principal value of largest size. A coupling is the size of eQVzz/h, for the isotope's tabulated quadrupole moment Q (Stone, IAEA, INDC(NDS)-0833, 2021).", "Spin–orbit coupling is left out, which can move the gradients at and beside Hf. In our tests it moved some heavy elements' by next to nothing, and Bi's in Bi₂Se₃ by over half.", "The remaining notes are on the crystal's structure and ground state.", "r²SCAN+rVV10 puts Cu's and Ag's filled d levels too high, so such a compound's gap is typically 0.6 to 1.1 eV too narrow, and can close."], "values": {"sites": {"Cs": {"Vzz_1e21_V_per_m2": 0.0}, "Ag": {"Vzz_1e21_V_per_m2": -4.36, "asymmetry": 0.0}, "Hf": {"Vzz_1e21_V_per_m2": 0.0}, "S": {"Vzz_1e21_V_per_m2": -6.76, "asymmetry": 0.0, "Vzz_axis": "along ⟨111⟩ (towards a neighbouring Hf)", "isotope": "33S", "quadrupole_coupling_size_MHz": 11.3, "highest_NQR_line_MHz": 5.67}}}, "structure": {"cell": {"a": 6.39}, "sites": [["Cs", "1a", 0, 0, 0], ["Ag", "3c", 0, 0.5, 0.5], ["Hf", "1b", 0.5, 0.5, 0.5], ["S", "4e", 0.2858, 0.2858, 0.2858]], "relaxed_in": "r²SCAN+rVV10", "starting_structure": "a calculated one from the Open Quantum Materials Database"}, "ground_state": {"method": "r²SCAN+rVV10", "program": "dft", "energy_above_hull_meV_per_atom": 110, "magnetic_order": "none"}, "notes_on_the_results": {"notes": ["Among the atoms of S, Vzz lies along 4 different directions.", "By Löwdin's projections, S's p orbital along the axis of Vzz holds 1.58 electrons, and the two across it 1.60 each on average. These counts move charge from anions to cations, so they compare only between sites with like neighbours, and to about 0.03 electron. In our tests an imbalance of under 0.2 electron followed the gradient poorly."]}, "run_times": {"this_property": ["r²SCAN+rVV10 single point with electric field gradients (9 atoms, 128 k-points): 8 s on 4 vCPUs (AMD EPYC).", "r²SCAN+rVV10 single point (9 atoms, 128 k-points): 9 s on 4 vCPUs (AMD EPYC).", "Together these used 68 vCPU-seconds."]}}